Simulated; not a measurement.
{"fragment": "Cl", "formula": "Cl", "covered_by": "OH*, 8 in the cell, or 5.1 a nm²", "face": "IrSi(011)", "about": "Part of a network of reactions for the thermal atomic layer deposition of IrSi on itself. The slab was cut from the crystal at rev-vdW-DF2's lattice (a = 5.556, b = 3.295, c = 6.265 Å), and is 7.4 Å thick, with its lowest 50% of atoms held and Si outermost. In rev-vdW-DF2 it had the lowest surface energy, by only 1 to 3%, of 38 endings of 9 low-index faces that aren't polar, each in its smallest cell, at chemical potentials midway between those of the film's equilibria with its two neighbouring solids. In rev-vdW-DF2's tests of this slab with Cl, CO and an adatom, a finer k-mesh than the energies' moved an energy of adsorption by up to 0.03 eV (1.6%), and more held layers by 0.07 eV (4.1%), where the percentages are of those energies' mean size.", "method": "Plane-wave PAW DFT in our DFT code. rev-vdW-DF2 made the structures and vibrations, from starts that learned potentials proposed, and r²SCAN+rVV10, optB88-vdW and RPBE are single points on those structures. optB88-vdW is close kin to rev-vdW-DF2, so their agreement shows little. RPBE has no dispersion, so it binds large fragments too weakly, to the slab and to each other. A star marks what is adsorbed. Energies are electronic, with no zero-point energy unless they say so. PET-MAD ran with D3 dispersion. The slab is Ir48Si48, with its lowest 48 atoms held, in a cell of 1.57 nm² by 22.5 Å, with a dipole correction. Its k-mesh is 2×2 shifted for structures and 2×2 shifted for energies, which are extrapolated from a Gaussian smearing of 0.2 eV. Each energy had a search for lower electronic states. rev-vdW-DF2's also tested for a magnet, and the other methods have spin only where it found one. In a bond or a structure the slab's atoms are marked (s) and the layer's (l), and z is from the slab's highest atom under the layer alone. Atoms count as bonded within 1.22 times the sum of their covalent radii plus 0.1 Å, and hollows of different stacking aren't told apart. Wavenumbers are with the slab held still, so by the reduced mass the stretch of a bond to one of its atoms is too low, by up to about half where that atom is much the lighter. The layer is held still too, so the stretch of a heavy atom's bond to one of its light atoms can be several times too low. The layer's copies are spectators, and whatever the equation names is added to them. Every structure has that same count, which stay whole on the slab but are arranged anew, and its energy is taken against the layer alone, as its own search arranged it, which needn't be the lowest way. What is added can squeeze the spectators into the rest of a small cell, which can cost more than on a wide face at this coverage. Only a metal atom that is added, bare or in a complex, may bond to spectators, and not if one of its ligands is their like. Any other bond to one counts as another species, and so as another step. Whether such a layer would form, or last at a process's temperature, isn't tested here.", "the_layer_alone_in_rev-vdW-DF2": {"copies_by_their_bonds": {"O to 1 Si": 8}}, "known_errors": ["Against 9 binding energies of H, O and small molecules on Ru, Rh and Ir, derived from measurements, the mean absolute error was 0.33 eV (29% of the mean size) in rev-vdW-DF2, 0.49 (43%) in r²SCAN+rVV10, 0.33 (29%) in optB88-vdW and 0.29 (25%) in RPBE. In rev-vdW-DF2, all of them were too strong. RPBE's error is mostly that of NH₃ and two alkanes, which it binds too weakly or not at all. In rev-vdW-DF2, 7 differences between them of over 0.2 eV (0.61 on average) were 25% off, and 100% had the right sign. So rev-vdW-DF2 missed our pass mark (0.2 eV and 25%, with differences under 50% off and 85% right in sign). Trends between faces are barely tested. No measured case had a halogen, a precursor or a large ligand, or was on Mo or a compound.", "That check is of clean faces. Among spectators only two values were checked, water's binding among O on Ru and CO's barrier to burning among O on Rh (with 0.44 of a layer, against the measured 0.5), and the mean absolute error was 0.18 eV (20% of the mean size) in rev-vdW-DF2, 0.33 (37%) in r²SCAN+rVV10, 0.18 (21%) in optB88-vdW and 0.27 (30%) in RPBE. These are too few for a pass.", "A lower arrangement may exist. A fragment that is no step's reactant has seldom had such a start.", "Of 161 random states and tops on covered faces, a search twice as long from another seed found one lower by over 0.1 eV for 29 (18%), by 1.12 eV at most, and only a higher one for 25. It found one for 1 of the 2 that had none.", "In 14 random cases with no spin in the narrower cells, VASP's r²SCAN+rVV10 gave the saddles' heights over their two ends within 0.008 eV of this program's on average (1.0% of their mean size), and 0.04 eV at worst."], "search": "The learned potential PET-MAD relaxed 60 starts, and then 32 changes to the lowest. Another learned potential relaxed the lowest again. DFT relaxed 3 of the proposed structures.", "reaction": "Cl(g) → Cl*", "its_energy_eV": {"covered": {"rev-vdW-DF2": -2.84, "r²SCAN+rVV10": -2.89, "optB88-vdW": -2.82, "RPBE": -2.15, "range": "0.74 eV, 28% of their mean size (0.07 eV without RPBE)", "signs": "agree"}, "clean": {"rev-vdW-DF2": -3.65, "r²SCAN+rVV10": -3.8, "optB88-vdW": -3.61, "RPBE": -3.3}}, "rise_from_the_clean_face_eV": {"rev-vdW-DF2": 0.81, "r²SCAN+rVV10": 0.91, "optB88-vdW": 0.78, "RPBE": 1.15, "range": "0.37 eV, 41% of their mean size (0.13 eV without RPBE)", "signs": "agree"}, "in_rev-vdW-DF2": {"bonded": "Cl to 2 Ir", "bonded_on_the_clean_face": "Cl to 1 Si", "bonds_to_the_slab_Å": {"Cl1–Ir(s)": [2.49, 2.51]}, "bader_charge_e": -0.39, "work_function_eV": {"the_layer_alone": 4.98, "with_it": 5.04}, "wavenumbers_cm-1": "97 168 232", "to_the_nearest_spectators_Å": ["Cl1–H(l) 2.98", "Cl1–O(l) 3.04", "Cl1–O(l) 3.68"], "structure_Å": "Cl1 0.00 0.00 1.18; Ir(s) 1.21 -0.36 -0.99; Ir(s) -1.41 0.74 -0.73; H(l) -1.34 2.46 2.21; O(l) 1.11 -2.78 1.67; O(l) 3.64 0.09 1.66"}, "run_times": ["a search for a fragment's layers with the learned potential PET-MAD (152 atoms): 7,914 s on 16 vCPUs (AMD EPYC).", "anneals by molecular dynamics, and relaxations with a learned potential, and not DFT (112 atoms): 119 s on one shared H100.", "relaxations with a learned potential, and not DFT, 2 runs (112 to 113 atoms): 2 s each on one shared H100.", "rev-vdW-DF2 relaxation of a slab in our DFT code, 7 runs (112 to 113 atoms): 93 to 252 s each on 16 vCPUs (AMD EPYC).", "rev-vdW-DF2 single point on a slab in our DFT code, with a search for lower electronic states, 4 runs (112 to 113 atoms): 70 to 634 s each on 16 vCPUs (AMD EPYC, Intel Xeon).", "a search for a fragment's poses with the learned potential PET-MAD (97 atoms): 116 s on 16 vCPUs (Intel Xeon).", "a search for a fragment's poses among spectators with the learned potential PET-MAD (113 atoms): 358 s on 16 vCPUs (Intel Xeon).", "r²SCAN+rVV10 single point on a slab in our DFT code, with a search for lower electronic states, 2 runs (112 to 113 atoms): 152 to 401 s each on 16 vCPUs (AMD EPYC, Intel Xeon).", "optB88-vdW single point on a slab in our DFT code, with a search for lower electronic states, 2 runs (112 to 113 atoms): 56 to 58 s each on 16 vCPUs (AMD EPYC, Intel Xeon).", "RPBE single point on a slab in our DFT code, with a search for lower electronic states, 2 runs (112 to 113 atoms): 27 to 30 s each on 16 vCPUs (AMD EPYC).", "rev-vdW-DF2 force constants of an adsorbate by finite differences in our DFT code (113 atoms): 159 s on 16 vCPUs (AMD EPYC)."]}